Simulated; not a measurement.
{"formula": "Ba2(H2PO3)2(C2O4)", "space_group": "C2/c", "property": "orbital make-up of the electronic states", "method": {"name": "r²SCAN+rVV10, with Löwdin's projections of the states", "program": "our DFT code", "known_error": "In our tests on 61 crystals, our DFT code and VASP agreed within 0.05 eV on a centre and 1 point on a share nine times in ten, but another choice of orbitals often changes a share by 10 to 60% of itself, and typically moves a centre by 0.1 eV, or by 0.3 for an early metal's d and 0.7 for a metal's p."}, "notes": ["Our DFT code projects the states on free atoms' orbitals, made orthogonal by Löwdin's method, and our own script averages over energy, so counts and shares are approximate.", "A shell's centre is the mean energy of the middle 80% of its filled states, over all its element's atoms, and its marks are the means around their 10% and 90% points. Its count includes its share of the bonds, so a formally empty shell has one too.", "Energies are from the valence-band top, and states are counted down to −12 eV, or −17 for Ba 5p. A shell may have gaps between its marks, so its centre is a mean and needn't be a level. Weight in a distant band can pull a mark far out, and the centre too.", "The shares of the highest filled and the lowest empty state are means over any states that are degenerate with them. Those within 0.3 eV can differ, since a flatter band nearby can outweigh that state.", "The rest of the states lies in shells that aren't named, such as most elements' outer s, or in no orbital, as between the atoms. Most metals' empty p shells aren't projected on, so their neighbours' counts and shares take in part of that weight.", "The empty d shell of Ba is projected on for the shares, and not for the counts.", "The d shell of Ba is wide enough to take in part of the neighbours' states, so its weight in the filled states can be too high.", "These states are calculated without spin–orbit coupling, which would split Ba 5p.", "The remaining notes are on the crystal's structure and ground state.", "The gap in r²SCAN+rVV10 is typically 20 to 30% too narrow, by our tests."], "caution": "Some of these results are doubtful; see the notes after them.", "values": {"filled_shells": {"Ba 5p": {"electrons_per_atom": 6.0, "centre_eV": -9.96, "lower_mark_eV": -10.3, "upper_mark_eV": -8.1}, "H 1s": {"electrons_per_atom": 0.7, "centre_eV": -4.8, "lower_mark_eV": -8.9, "upper_mark_eV": -0.6}, "C 2p": {"electrons_per_atom": 1.9, "centre_eV": -6.13, "lower_mark_eV": -10.6, "upper_mark_eV": -2.7}, "P 3p": {"electrons_per_atom": 1.5, "centre_eV": -5.16, "lower_mark_eV": -8.0, "upper_mark_eV": -2.7}, "O 2p": {"electrons_per_atom": 5.0, "centre_eV": -2.79, "lower_mark_eV": -6.9, "upper_mark_eV": -0.6}}, "shares_within_0.3_eV_of_the_valence_band_top_percent": {"O 2p": 81, "C 2p": 8, "Ba 5d": 2, "H 1s": 1, "the rest": 8}, "shares_within_0.3_eV_of_the_conduction_band_bottom_percent": {"C 2p": 47, "O 2p": 45, "Ba 5d": 3, "the rest": 4}, "shares_of_the_highest_filled_state_percent": {"O 2p": 82, "C 2p": 8, "H 1s": 1, "Ba 5d": 1, "the rest": 8}, "shares_of_the_lowest_empty_state_percent": {"C 2p": 45, "O 2p": 43, "Ba 5d": 6, "the rest": 5}}, "structure": {"cell": {"a": 12.338, "b": 7.861, "c": 11.084, "beta": 114.8}, "sites": [["Ba", "8f", 0.21, 0.2086, 0.1832], ["H", "8f", 0.0103, 0.4808, 0.8785], ["H", "8f", 0.0658, 0.1764, 0.5099], ["C", "8f", 0.0109, 0.1406, 0.8241], ["P", "8f", 0.111, 0.4158, 0.4387], ["O", "8f", 0.0509, 0.2319, 0.4224], ["O", "8f", 0.0787, 0.107, 0.6519], ["O", "8f", 0.1123, 0.1818, 0.9072], ["O", "8f", 0.1747, 0.4619, 0.5835], ["O", "8f", 0.1811, 0.4237, 0.3556]], "relaxed_in": "r²SCAN+rVV10", "starting_structure": "a measured one from the Crystallography Open Database"}, "ground_state": {"method": "r²SCAN+rVV10", "program": "our DFT code", "energy_above_hull_meV_per_atom": 148, "magnetic_order": "none"}, "notes_on_the_results": {"notes": ["What a shell has below the lowest energy that is counted, as in the 2s bands of N, O and F, is left out, so its count can be short. That limit may run through a band here, so the marks and centres of C 2p may depend on it.", "The highest energy at which Ba 5p holds most of the states is −9.63 eV, and the next band begins 0.60 eV above that."]}, "run_times": {"this_property": ["Our DFT code, r²SCAN+rVV10 single point with density of states, 2 runs (40 atoms, 4×4×4 k-mesh, 9×9×9 k-mesh for the density of states): 1.9 to 2.0 min each on 16 vCPUs (AMD EPYC).", "Of these, the runs added for the analysis of the shells (methods run: r²SCAN+rVV10) used 31 vCPU-minutes.", "Of these, the runs added for the analysis of the band edges (methods run: r²SCAN+rVV10) used 31 vCPU-minutes.", "A calculation may also rest on runs that weren't added for it."]}}